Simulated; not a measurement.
{"material": "amorphous SiO₂/largely crystalline HfO₂ with an oxide layer of 75% Ti and 25% Pr", "family": "dipole layers between amorphous silica and largely crystalline hafnia", "design": {"dopant": "Ti", "codopant": "Pr", "share": 25}, "added_cations_1e14_per_cm2": {"Pr": 1.81, "Ti": 5.44}, "method": "Learned potentials made this structure. NEP89 quenched the two films, and PET-MAD relaxed them, and then, with every mass set to 25 u, melted the middle of the stack at 5000 K, held it at 3200 K for 4.5 ps, cooled it to 1400 K in 9 ps and then to 100 K, and relaxed it. r²SCAN in our DFT code at 500 eV (PAW, Γ point, dipole correction) then relaxed it for up to 12 steps, towards 0.12 eV/Å. Atoms tagged 0 stayed where the potentials put them, and those tagged 2 moved as one body. The undoped stacks' and crystalline oxides' values were calculated beforehand in our DFT code, with the same PAW files. A threshold shift is the vacuum step of a blank, which is the same stack with a layer of HfO₂, less this stack's. The learned potential is poor for open 4f shells, so it melted La in place of Pr, and only the DFT relaxation tells the two apart. There Pr is trivalent, with its 4f electrons held in the core, so their levels are left out of the gap.", "check_against_measurements": "This method missed its check: for six elements, differences between mean shifts were 0.32 V off, where 0.25 was allowed and predicting no change gives 0.44. That supports a large change's direction, and not its size. The other quantities are unchecked. No measured shift was compared for Pr. Measured with Ti alone, in other stacks: about +0.25 V for 1 nm of its oxide (Maeng et al., Applied Physics Letters 96, 082905, 2010).", "limits": "There is no silicon channel, gate metal or fixed charge, and the layer was put at the interface by hand. The potentials have no explicit long-range electrostatics. PET-MAD's energies favour large dipoles more than r²SCAN's do, so it probably exaggerates differences between layers. The slab's free faces can set its gap. The melt's height is fixed by an assumed volume for each oxide, which the added thickness mostly repeats.", "note": "This is one small glass. Its step scatters from glass to glass by 0.6 to 1.2 V, depending on the layer, so only the mean of many is a prediction. A state's shares are as our DFT code divides it among the atoms, and another division would give other shares.", "caution": "Some of these results are doubtful; see the notes after them.", "zero_of_the_shifts": "The blank only adds HfO₂ to HfO₂, which should shift nothing, yet its vacuum step lies 0.26 ± 0.05 V from that of the stack with no layer, for an unknown cause. So the zero of these shifts is unsure by about that much, and those from the blank were mostly more negative than the measured ones. This layer's mean shift is negative from the blank and positive from the stack with no layer, so the calculation doesn't show which way it moves a threshold.", "threshold_shift_of_all_cells_V": {"mean": -0.144, "standard_error": 0.068, "cells": 127, "mean_from_the_stack_with_no_layer": 0.122}, "r2SCAN": {"vacuum_step_hafnia_less_silica_eV": -1.62, "slab_gap_eV": 3.184, "highest_filled_state_shares": {"O": 0.95, "Si": 0.0, "Hf": 0.05, "Ti": 0.0, "Pr": 0.0}, "lowest_empty_state_shares": {"O": 0.21, "Si": 0.01, "Hf": 0.01, "Ti": 0.76, "Pr": 0.0}, "threshold_shift_V": 0.33, "largest_force_left_eV_per_angstrom": 0.325, "dopants": {"Pr": {"effective_coordination_number": 5.33, "oxygen_bond_angstrom": 2.442, "share_of_its_oxygens_on_Si": 0.25, "share_of_its_oxygens_on_Hf": 0.83}, "Ti": {"effective_coordination_number": 4.51, "oxygen_bond_angstrom": 1.888, "share_of_its_oxygens_on_Si": 0.32, "share_of_its_oxygens_on_Hf": 0.68}}, "Si_O_Si_bridges": 41, "oxygens_on_one_Si": 14, "O_O_bonds": 0}, "structure_from_the_learned_potentials": {"cell_angstrom": [10.5, 10.5, 29.0], "elements": "O Si O Si O O O Si Si Si Si O O O O O O O Si O O O O O O O O Si Si O O O Si Si Si Si O O O O O Si O Si Si O O Si O O O Si Si Si O O Si O O O O O O O O O O Si Si O O Si O O O Hf Hf O O O O Hf Hf O O Hf O O O Hf Hf O Hf O O O O O O Hf Hf Hf O Hf Hf O O O O O O O O O Hf Hf Hf O O O O Hf Hf O O O Hf O O Hf O Hf Hf O Hf O O O O Hf O O O O O O O Ti O Ti O O O Pr O O Ti Ti O O O Pr Ti O Ti O O", "tags": "00011100100010000111001100100010110000110000111000011111110011111011111012211122112222122111112111222211121111111112222122222211112121212212222211111111111111111111111", "positions_angstrom": [[5.39, 8.342, 5.73], [2.246, 3.444, 5.814], [2.34, 6.485, 7.798], [0.735, 8.941, 10.917], [9.092, 5.463, 10.511], [5.943, 3.374, 12.868], [1.194, 2.421, 5.097], [0.856, 8.887, 6.313], [7.705, 4.884, 9.944], [4.861, 2.137, 6.429], [2.404, 6.354, 6.169], [0.125, 1.775, 7.422], [9.974, 9.156, 9.932], [1.341, 10.381, 5.875], [5.27, 7.155, 8.046], [6.27, 3.005, 6.441], [5.158, 4.375, 8.289], [3.263, 3.708, 10.007], [0.996, 1.382, 11.085], [4.58, 6.693, 12.163], [3.773, 2.955, 5.522], [7.704, 4.504, 8.324], [8.941, 10.308, 13.289], [3.281, 4.374, 12.687], [3.962, 6.274, 5.8], [1.108, 8.76, 7.91], [2.009, 8.163, 10.206], [6.443, 4.4, 7.294], [5.823, 9.786, 6.344], [7.312, 9.922, 5.755], [7.648, 10.055, 10.541], [1.628, 7.661, 5.574], [5.911, 7.084, 11.357], [6.495, 2.678, 11.537], [0.986, 2.712, 8.402], [5.941, 8.342, 8.902], [6.418, 5.698, 6.301], [5.719, 9.681, 7.973], [1.348, 10.355, 11.383], [0.18, 8.059, 12.15], [4.353, 1.982, 7.98], [0.433, 1.247, 5.918], [5.031, 0.62, 5.87], [8.786, 10.09, 6.308], [0.918, 7.976, 13.599], [5.372, 8.307, 10.393], [4.127, 9.44, 15.248], [1.553, 7.498, 8.812], [9.752, 8.802, 6.045], [9.444, 0.815, 5.456], [1.853, 4.984, 5.479], [2.441, 3.857, 11.421], [0.092, 5.202, 10.003], [4.047, 7.902, 15.857], [9.93, 1.595, 11.48], [1.871, 2.429, 11.924], [8.922, 1.429, 12.725], [5.403, 2.386, 10.364], [0.121, 3.906, 9.049], [8.699, 10.322, 7.923], [7.587, 8.139, 8.895], [6.498, 5.863, 10.455], [8.648, 5.393, 18.028], [0.312, 6.561, 9.196], [1.402, 1.676, 9.556], [2.088, 3.343, 7.413], [1.227, 4.92, 11.132], [8.506, 9.446, 9.303], [4.532, 3.112, 9.166], [7.621, 3.506, 10.764], [7.367, 1.414, 12.172], [5.295, 6.881, 6.444], [3.298, 6.077, 18.619], [7.772, 0.599, 23.899], [7.444, 9.349, 22.086], [4.933, 5.749, 19.739], [2.299, 0.042, 15.098], [8.82, 0.436, 19.397], [10.212, 0.604, 23.848], [4.915, 9.355, 21.89], [6.112, 5.346, 18.16], [2.168, 4.193, 18.607], [1.081, 4.098, 22.375], [2.521, 4.097, 23.901], [4.962, 7.603, 23.848], [8.917, 5.849, 23.475], [2.688, 1.834, 14.573], [7.772, 4.098, 23.903], [2.194, 2.348, 22.087], [10.034, 2.338, 19.784], [6.15, 3.105, 14.836], [1.788, 3.767, 16.486], [4.836, 2.448, 19.714], [6.172, 0.684, 20.278], [2.522, 0.598, 23.901], [0.777, 5.83, 18.234], [0.804, 4.082, 20.19], [3.722, 2.918, 17.984], [7.444, 2.35, 22.088], [3.666, 5.848, 23.476], [3.667, 9.347, 23.474], [6.331, 4.1, 22.376], [2.795, 0.77, 16.909], [9.852, 5.872, 19.693], [9.922, 9.229, 19.829], [2.194, 9.349, 22.086], [6.182, 4.096, 20.274], [5.709, 7.644, 20.142], [1.78, 6.605, 13.648], [1.009, 2.235, 18.423], [0.86, 7.582, 20.228], [5.636, 1.383, 15.616], [6.401, 2.464, 18.325], [8.834, 7.635, 19.578], [2.084, 0.371, 18.695], [1.08, 0.599, 22.375], [8.918, 2.349, 23.476], [10.212, 4.104, 23.845], [10.166, 2.356, 21.891], [8.816, 2.633, 18.105], [7.772, 7.598, 23.9], [1.082, 7.599, 22.373], [8.917, 9.348, 23.475], [2.521, 7.597, 23.899], [10.166, 9.358, 21.889], [10.165, 5.858, 21.889], [5.063, 9.546, 19.69], [8.162, 0.588, 16.432], [0.741, 0.558, 20.302], [1.92, 7.553, 18.337], [2.194, 5.847, 22.086], [6.115, 9.947, 15.79], [6.331, 7.599, 22.375], [0.697, 9.322, 18.239], [6.331, 0.598, 22.374], [7.828, 8.715, 15.649], [7.444, 5.848, 22.089], [10.213, 7.604, 23.846], [3.617, 4.088, 20.118], [3.667, 2.348, 23.477], [4.916, 2.354, 21.892], [4.962, 4.103, 23.848], [4.962, 0.6, 23.847], [4.915, 5.857, 21.891], [5.423, 7.982, 16.719], [8.766, 4.084, 20.146], [6.267, 9.942, 13.681], [7.325, 9.577, 12.35], [9.118, 2.395, 13.961], [7.504, 0.949, 18.154], [1.926, 9.201, 13.702], [10.254, 8.168, 14.747], [3.681, 0.775, 19.814], [7.229, 6.397, 16.431], [4.498, 3.919, 15.437], [3.246, 8.997, 18.963], [7.52, 4.067, 18.742], [3.25, 2.753, 16.121], [0.249, 0.318, 15.547], [7.087, 7.755, 12.262], [6.146, 10.143, 17.95], [9.969, 2.69, 16.065], [9.312, 9.701, 15.125], [2.552, 7.825, 16.453], [3.471, 6.015, 13.402], [7.568, 4.168, 15.695], [4.355, 6.638, 14.881]]}, "structure_after_r2SCAN": {"cell_angstrom": [10.5, 10.5, 29.0], "elements": "O Si O Si O O O Si Si Si Si O O O O O O O Si O O O O O O O O Si Si O O O Si Si Si Si O O O O O Si O Si Si O O Si O O O Si Si Si O O Si O O O O O O O O O O Si Si O O Si O O O Hf Hf O O O O Hf Hf O O Hf O O O Hf Hf O Hf O O O O O O Hf Hf Hf O Hf Hf O O O O O O O O O Hf Hf Hf O O O O Hf Hf O O O Hf O O Hf O Hf Hf O Hf O O O O Hf O O O O O O O Ti O Ti O O O Pr O O Ti Ti O O O Pr Ti O Ti O O", "tags": "00011100100010000111001100100010110000110000111000011111110011111011111012211122112222122111112111222211121111111112222122222211112121212212222211111111111111111111111", "positions_angstrom": [[5.39, 8.342, 5.73], [2.246, 3.444, 5.814], [2.34, 6.485, 7.798], [0.793, 8.956, 10.944], [9.116, 5.42, 10.553], [6.113, 3.593, 12.683], [1.194, 2.421, 5.097], [0.856, 8.887, 6.313], [7.757, 4.84, 9.929], [4.861, 2.137, 6.429], [2.404, 6.354, 6.169], [0.125, 1.775, 7.422], [9.959, 9.078, 10.02], [1.341, 10.381, 5.875], [5.27, 7.155, 8.046], [6.27, 3.005, 6.441], [5.158, 4.375, 8.289], [3.245, 3.758, 9.967], [1.009, 1.478, 11.127], [4.996, 6.609, 12.465], [3.773, 2.955, 5.522], [7.704, 4.504, 8.324], [9.095, 10.478, 13.256], [3.335, 4.601, 12.589], [3.962, 6.274, 5.8], [1.108, 8.76, 7.91], [2.047, 8.216, 10.168], [6.443, 4.4, 7.294], [5.823, 9.786, 6.344], [7.312, 9.922, 5.755], [7.688, 10.137, 10.502], [1.628, 7.661, 5.574], [6.087, 7.057, 11.398], [6.531, 2.689, 11.431], [0.986, 2.712, 8.402], [5.941, 8.342, 8.902], [6.418, 5.698, 6.301], [5.719, 9.681, 7.973], [1.262, 10.427, 11.403], [0.502, 8.066, 12.258], [4.353, 1.982, 7.98], [0.433, 1.247, 5.918], [5.031, 0.62, 5.87], [8.786, 10.09, 6.308], [1.353, 8.109, 13.658], [5.42, 8.213, 10.423], [4.44, 10.01, 15.195], [1.553, 7.498, 8.812], [9.752, 8.802, 6.045], [9.444, 0.815, 5.456], [1.853, 4.984, 5.479], [2.491, 3.945, 11.418], [0.108, 5.191, 10.015], [4.338, 8.471, 15.815], [9.988, 1.84, 11.609], [1.982, 2.482, 11.923], [8.876, 1.584, 12.741], [5.36, 2.392, 10.356], [0.121, 3.906, 9.049], [8.699, 10.322, 7.923], [7.591, 8.148, 8.909], [6.573, 5.807, 10.482], [8.794, 6.07, 17.923], [0.324, 6.561, 9.226], [1.383, 1.698, 9.577], [2.088, 3.343, 7.413], [1.208, 4.923, 11.161], [8.531, 9.442, 9.306], [4.509, 3.126, 9.152], [7.7, 3.372, 10.584], [7.348, 1.424, 12.136], [5.295, 6.881, 6.444], [3.49, 6.702, 18.47], [7.968, 1.247, 23.778], [7.64, 9.997, 21.964], [5.115, 6.388, 19.604], [2.576, 0.415, 14.989], [9.037, 1.083, 19.371], [10.409, 1.252, 23.727], [5.112, 10.003, 21.768], [6.258, 5.927, 18.032], [2.357, 4.791, 18.424], [1.278, 4.747, 22.253], [2.717, 4.746, 23.78], [5.158, 8.251, 23.726], [9.114, 6.497, 23.353], [2.997, 2.184, 14.41], [7.968, 4.747, 23.782], [2.391, 2.997, 21.965], [10.251, 2.982, 19.671], [6.442, 3.511, 14.628], [1.937, 4.212, 16.228], [5.03, 3.086, 19.568], [6.382, 1.334, 20.145], [2.718, 1.246, 23.779], [0.974, 6.435, 18.086], [1.022, 4.716, 20.047], [3.931, 3.518, 17.764], [7.64, 2.998, 21.966], [3.863, 6.496, 23.354], [3.864, 9.995, 23.353], [6.528, 4.748, 22.254], [2.902, 1.335, 16.764], [10.047, 6.5, 19.562], [10.122, 9.855, 19.719], [2.39, 9.997, 21.965], [6.369, 4.744, 20.155], [5.886, 8.273, 20.025], [2.23, 6.771, 13.866], [1.204, 2.848, 18.291], [1.067, 8.214, 20.101], [5.904, 1.86, 15.455], [6.589, 3.115, 18.203], [9.035, 8.267, 19.532], [2.277, 0.966, 18.596], [1.277, 1.247, 22.254], [9.114, 2.997, 23.355], [10.409, 4.752, 23.723], [10.363, 3.004, 21.769], [9.013, 3.261, 18.028], [7.969, 8.247, 23.779], [1.278, 8.247, 22.251], [9.113, 9.997, 23.354], [2.718, 8.245, 23.777], [10.362, 10.006, 21.768], [10.362, 6.506, 21.768], [5.232, 10.165, 19.586], [8.31, 1.161, 16.495], [0.963, 1.195, 20.184], [2.106, 8.165, 18.218], [2.39, 6.496, 21.965], [6.463, 10.455, 15.794], [6.528, 8.247, 22.253], [0.873, 9.941, 18.106], [6.527, 1.246, 22.253], [8.199, 9.165, 15.77], [7.641, 6.496, 21.967], [10.409, 8.252, 23.724], [3.793, 4.697, 19.925], [3.863, 2.996, 23.355], [5.113, 3.003, 21.771], [5.158, 4.751, 23.726], [5.159, 1.248, 23.725], [5.112, 6.506, 21.77], [5.69, 8.61, 16.732], [8.968, 4.736, 20.038], [6.535, 9.954, 13.742], [7.486, 9.627, 12.323], [8.774, 2.617, 13.956], [7.657, 1.568, 18.182], [2.23, 9.443, 13.69], [10.627, 8.363, 14.774], [3.885, 1.417, 19.674], [7.308, 6.892, 16.232], [4.633, 4.433, 14.992], [3.413, 9.614, 18.894], [7.719, 4.712, 18.628], [3.383, 3.213, 15.933], [0.436, 0.733, 15.354], [7.327, 7.817, 12.157], [6.292, 10.78, 17.891], [9.98, 3.002, 15.944], [9.707, 9.886, 15.03], [2.809, 8.52, 16.369], [3.884, 5.914, 13.725], [7.754, 4.639, 15.581], [4.709, 7.123, 15.018]]}, "notes_on_the_results": {"known_limit": "Where our DFT code holds a lanthanide's 4f shell in the core, it uses pslibrary's PAW files with an added f projector. That projector was set by agreement with VASP, so a repeat in VASP isn't wholly independent. "}, "run_times": ["melt and quench of 2 cells with the learned potential PET-MAD, 64 runs (167 atoms): 2,218 to 6,392 s each on 4 vCPUs (AMD EPYC, Intel Xeon).", "r²SCAN relaxation in our DFT code, 128 runs (167 atoms): 130 to 1,013 s each on 16 vCPUs (AMD EPYC, Intel Xeon).", "HSE06 single point in our DFT code, 4 runs (167 atoms): 500 to 757 s each on 16 vCPUs (AMD EPYC)."]}